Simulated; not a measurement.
{"title": "Infrared bands before and after a step. First ligand exchange, on 4H-SiC(0001), with one OH on each top Si atom: HfCl₄ binds at O–H and loses Cl as HCl", "sort": "first ligand exchange", "process": "Steps of this sort occur in a precursor's half-cycle of atomic layer deposition. These molecules and this surface are one of many combinations that were calculated for comparison, and need not be a working process.", "equation": "O–H* + HfCl₄ → O–HfCl₃* + HCl", "notation": "A star marks what is bound to the surface.", "surface": "4H-SiC(0001), with one OH on each top Si atom", "molecules": ["HfCl₄, hafnium tetrachloride", "HCl, hydrogen chloride"], "series": [{"series": "on several surfaces: HfCl₄ binds at X–H and loses Cl as HCl", "what_changes": "the surface", "here": "4H-SiC(0001), with one OH on each top Si atom"}, {"series": "on 4H-SiC(0001), with one OH on each top Si atom: MCl₄ binds at O–H and loses Cl as HCl", "what_changes": "the central atom M", "here": "Hf"}, {"series": "on 4H-SiC(0001), with one OH on each top Si atom: HfL₄ binds at O–H and loses L as HL", "what_changes": "the ligand L", "here": "Cl"}], "method": {"structures": "The slab was cut from the bulk crystal, with 4 bilayers and an H-capped back. The lowest bilayer and its H are held. The best arrangements from annealing with the learned potential PET-MAD-S were at most 0.01 eV lower in DFT. The cell has r²SCAN+rVV10's own lattice constants. The full, ordered layer is an idealised ending. It ends on a hexagonally stacked bilayer, which is one of this polytype's two sorts of terrace. A learned potential (or in a few steps a rule) proposed the step's product, and r²SCAN+rVV10 in our DFT code relaxed it and the surface before the step. Lower forms may exist. The periodic cell is 10.65 by 10.65 Å at 120°, with about 10 Å of vacuum along z. For this record each method relaxed all but the 36 held atoms again, in that same cell, by our quasi-Newton optimiser on VASP's forces, to 0.015 eV/Å unless a doubt says otherwise.", "dft": "Plane-wave PAW DFT in VASP 6.6.1, with a cutoff of 520 eV, the Γ point alone, Gaussian smearing of 0.01 eV, a dipole correction, and no spin unless a note says so. A value is r²SCAN+rVV10's unless it names another method.", "vibrations": "Each method's force constants are from central differences of its forces, at ±0.03 Å, or ±0.015 Å for an H on C, N, O, F or another H. Only the atoms whose positions are listed move: the added and the reacting groups, some other groups whose bond to H the step stretches, shortens or turns, and some of the atoms that hold them. The others are held in place, and atoms that a translation of the slab relates share their constants.", "bands": "A band gathers nearby modes with one assignment, and gives their summed intensity and their mean wavenumber, weighted by the intensities of r²SCAN+rVV10's modes. Another method's modes, and those with every moving H replaced by D, are matched by overlap, and left out where that is poor. Modes under 300 cm⁻¹ aren't given, nor the slab's own, nor most that are dark because like groups move out of phase. A band's coupling is the kinetic energy that the held neighbours would have as free masses, as a share of its own. It's stated from 4%, where the band is less sure, and the band is left out from 8%, or from 30% for a ligand's own motion. Some that are given still lie among the slab's own phonons, and would mix with them.", "assignments": "Our code makes the assignments, by each bond's share of the potential energy and the bends' kinetic energies. Shares are rough for bends, and for bonds in a ring or a bridge, so a name with a share under half is unsure too. “On” lists a group's bonded neighbours, and a dash says nothing of a bond's order. A skeletal bend changes the directions of the named atom's bonds to heavy atoms. Its share is scaled down above 1100 cm⁻¹, where such motion is mostly recoil. A group is called hydrogen-bonded if its H points towards a C, N, O or F within 2.2 Å, and weakly so within 2.6 Å. Those limits are 2.3 and 2.9 Å for a heavier chalcogen or halogen, and 1.8 and 2.05 Å for a hydride. A force constant is the Cartesian one between the bond's two atoms, along the bond, and not a valence one.", "intensities": "An intensity is the usual double-harmonic one, per mole of cells, for only the named directions of the field. The normal one is from the slope of the whole cell's dipole, so it includes the slab's screening, and is that for a field in the vacuum. That slope is found from the forces in fields of ±0.1 V/Å. The in-plane one sums both directions, from PBEsol's Born charges by perturbation theory, with no dipole correction. These are rough on so few k-points, and what their sum misses zero by is taken off the slab's own heavy atoms. ", "anharmonicity": "“With anharmonicity” is an estimate for stretches of H, which takes each bond as a Morse oscillator whose exponent is from DFT's forces at ±0.06 Å, with one exponent for all of a carbon's H. It's rough for hydrogen-bonded groups."}, "known_errors": ["Against 31 measured bands of groups on semiconductors, r²SCAN+rVV10's wavenumbers (with anharmonicity for stretches of H, and otherwise harmonic) are a median 0.6% off, or 12 cm⁻¹, with 12 too high. 30 are within 6%, and the worst is 7% off. Of 23 differences of 20 cm⁻¹ or more between like bands, 23 have the right sign, and their median error is 30%. That passed our marks, which were a median of 2.5%, nine in ten within 6%, four signs in five, and differences to 50%.", "Intensities weren't checked on surfaces. In 21 measured bands of 8 small gases, r²SCAN+rVV10's are a median 18% off, and lie between 0.7 and 1.6 times the measured ones, which are themselves unsure by 10 to 20%.", "The former's intensities of over 10 km/mol changed by a median of under 1% (at most 87%).", "The former's intensities of over 10 km/mol changed by a median 3% (at most 25%).", "Wavenumbers are unscaled, and are for this one structure at rest, with its periodic images moving in phase. Overtones, Fermi resonances, line widths, temperature, other conformers and sites, and coupling to groups that are held are all left out."], "before_the_step": {"moving_atoms": "Si₁₁H₁₁O₁₁", "modes_given": "36 of 99", "bands": [{"assignment": "O–H stretch of hydrogen-bonded OH on Si", "at": "O109 O111 O113 O115 O117 O119 O121 O123 O125 O129 O131", "modes": 11, "harmonic_per_cm": {"r²SCAN+rVV10": 3641, "rev-vdW-DF2": 3490, "PBEsol": 3457}, "range_per_cm": [3634, 3663], "by_field_per_cm": {"normal": 3637, "in_plane": 3642}, "with_anharmonicity_per_cm": 3441, "harmonic_with_D_per_cm": 2651, "bond_Å": {"r²SCAN+rVV10": 0.971, "rev-vdW-DF2": 0.983, "PBEsol": 0.986}, "force_constant_eV_per_Å2": 45.4, "hydrogen_bond": "2.14 Å from H to O"}, {"assignment": "bend of OH on Si", "at": "O109 O111 O113 O115 O117 O119 O121 O123 O125 O129 O131", "modes": 1, "harmonic_per_cm": {"r²SCAN+rVV10": 1062, "rev-vdW-DF2": 1049, "PBEsol": 1056}, "harmonic_with_D_per_cm": 782}, {"assignment": "bend of OH on Si", "at": "O109 O111 O113 O115 O117 O119 O121 O123 O125 O129 O131", "modes": 10, "harmonic_per_cm": {"r²SCAN+rVV10": 998, "rev-vdW-DF2": 988, "PBEsol": 994}, "range_per_cm": [985, 1019], "harmonic_with_D_per_cm": 754}, {"assignment": "Si–O stretch of OH on Si", "at": "O109 O111 O113 O115 O117 O119 O121 O123 O125 O129 O131", "modes": 1, "harmonic_per_cm": {"r²SCAN+rVV10": 940, "rev-vdW-DF2": 903, "PBEsol": 912}, "harmonic_with_D_per_cm": 937, "bond_Å": {"r²SCAN+rVV10": 1.654, "rev-vdW-DF2": 1.67, "PBEsol": 1.665}, "force_constant_eV_per_Å2": 23.5}, {"assignment": "Si–O stretch of OH on Si", "at": "O109 O111 O113 O115 O117 O119 O121 O123 O125 O129 O131", "modes": 10, "harmonic_per_cm": {"r²SCAN+rVV10": 853, "rev-vdW-DF2": 819, "PBEsol": 832}, "range_per_cm": [839, 867], "harmonic_with_D_per_cm": 853, "normal_intensity_km_per_mol": {"r²SCAN+rVV10": 0.7, "rev-vdW-DF2": 0.6, "PBEsol": 0.6}, "bond_Å": {"r²SCAN+rVV10": 1.654, "rev-vdW-DF2": 1.67, "PBEsol": 1.665}, "force_constant_eV_per_Å2": 23.5}, {"assignment": "torsion of OH on Si", "at": "O109 O111 O113 O115 O117 O119 O121 O123 O125 O129 O131", "share_percent": 70, "mixed_with": "motion of the slab's own bonds (26%)", "coupling_percent": 6, "modes": 3, "harmonic_per_cm": {"r²SCAN+rVV10": 620, "rev-vdW-DF2": 613, "PBEsol": 630}, "range_per_cm": [613, 632], "normal_intensity_km_per_mol": {"r²SCAN+rVV10": 0.1, "rev-vdW-DF2": 0.1, "PBEsol": 0.1}}], "strongest_left_out_for_their_coupling": ["torsion of OH on Si"]}, "after_the_step": {"moving_atoms": "HfSi₁₁H₁₀O₁₁Cl₃", "modes_given": "32 of 108", "bands": [{"assignment": "O–H stretch of weakly hydrogen-bonded OH on Si", "at": "O109 O119 O125", "modes": 3, "harmonic_per_cm": {"r²SCAN+rVV10": 3689, "rev-vdW-DF2": 3549, "PBEsol": 3530}, "range_per_cm": [3674, 3719], "by_field_per_cm": {"normal": 3694, "in_plane": 3689}, "with_anharmonicity_per_cm": 3495, "harmonic_with_D_per_cm": 2685, "bond_Å": {"r²SCAN+rVV10": 0.969, "rev-vdW-DF2": 0.98, "PBEsol": 0.982}, "force_constant_eV_per_Å2": 46.6, "hydrogen_bond": "2.35 Å from H to O"}, {"assignment": "O–H stretch of hydrogen-bonded OH on Si", "at": "O115 O117 O131", "modes": 3, "harmonic_per_cm": {"r²SCAN+rVV10": 3672, "rev-vdW-DF2": 3529, "PBEsol": 3473}, "range_per_cm": [3648, 3696], "by_field_per_cm": {"normal": 3677, "in_plane": 3672}, "with_anharmonicity_per_cm": 3476, "harmonic_with_D_per_cm": 2673, "bond_Å": {"r²SCAN+rVV10": 0.97, "rev-vdW-DF2": 0.982, "PBEsol": 0.986}, "force_constant_eV_per_Å2": 45.8, "hydrogen_bond": "2.15 Å from H to O"}, {"assignment": "O–H stretch of weakly hydrogen-bonded OH on Hf and Si", "at": "O129", "modes": 1, "harmonic_per_cm": {"r²SCAN+rVV10": 3584, "rev-vdW-DF2": 3446, "PBEsol": 3429}, "with_anharmonicity_per_cm": 3385, "harmonic_with_D_per_cm": 2608, "bond_Å": {"r²SCAN+rVV10": 0.976, "rev-vdW-DF2": 0.988, "PBEsol": 0.99}, "force_constant_eV_per_Å2": 43.6, "hydrogen_bond": "2.35 Å from H to O"}, {"assignment": "O–H stretch of hydrogen-bonded OH on Si", "at": "O111", "modes": 1, "harmonic_per_cm": {"r²SCAN+rVV10": 3524, "rev-vdW-DF2": 3380, "PBEsol": 3301}, "with_anharmonicity_per_cm": 3291, "harmonic_with_D_per_cm": 2568, "bond_Å": {"r²SCAN+rVV10": 0.975, "rev-vdW-DF2": 0.987, "PBEsol": 0.993}, "force_constant_eV_per_Å2": 42.6, "hydrogen_bond": "2.18 Å from H to Cl"}, {"assignment": "O–H stretch of hydrogen-bonded OH on Hf and Si", "at": "O123", "modes": 1, "harmonic_per_cm": {"r²SCAN+rVV10": 3510, "rev-vdW-DF2": 3363, "PBEsol": 3275}, "with_anharmonicity_per_cm": 3300, "harmonic_with_D_per_cm": 2555, "bond_Å": {"r²SCAN+rVV10": 0.98, "rev-vdW-DF2": 0.992, "PBEsol": 0.998}, "force_constant_eV_per_Å2": 41.9, "hydrogen_bond": "2.14 Å from H to O"}, {"assignment": "O–H stretch of hydrogen-bonded OH on Si", "at": "O121", "modes": 1, "harmonic_per_cm": {"r²SCAN+rVV10": 3423, "rev-vdW-DF2": 3286, "PBEsol": 3180}, "with_anharmonicity_per_cm": 3170, "harmonic_with_D_per_cm": 2497, "bond_Å": {"r²SCAN+rVV10": 0.978, "rev-vdW-DF2": 0.991, "PBEsol": 0.998}, "force_constant_eV_per_Å2": 40.6, "hydrogen_bond": "2.09 Å from H to Cl"}, {"assignment": "bend of OH on Hf and Si", "at": "O123 O129", "modes": 2, "harmonic_per_cm": {"r²SCAN+rVV10": 1114, "rev-vdW-DF2": 1092, "PBEsol": 1089}, "range_per_cm": [1094, 1128], "by_field_per_cm": {"normal": 1121, "in_plane": 1113}, "harmonic_with_D_per_cm": 838}, {"assignment": "Si–O stretch of O on Hf and Si", "at": "O113", "share_percent": 52, "mixed_with": "Si–O stretch of OH on Si (15%)", "modes": 1, "harmonic_per_cm": {"r²SCAN+rVV10": 989, "rev-vdW-DF2": 954, "PBEsol": 966}, "harmonic_with_D_per_cm": 992, "bond_Å": {"r²SCAN+rVV10": 1.624, "rev-vdW-DF2": 1.637, "PBEsol": 1.634}, "force_constant_eV_per_Å2": 24.9}, {"assignment": "bend of OH on Si", "at": "O109 O111 O115 O117 O119 O125 O131", "share_percent": 72, "mixed_with": "Si–O stretch of OH on Si (16%); motion of the slab's own bonds (8%)", "modes": 7, "harmonic_per_cm": {"r²SCAN+rVV10": 983, "rev-vdW-DF2": 971, "PBEsol": 984}, "range_per_cm": [921, 1018], "by_field_per_cm": {"normal": 1010, "in_plane": 980}, "harmonic_with_D_per_cm": 731}, {"assignment": "Si–O stretch of OH on Si", "at": "O109 O111 O115 O117 O119 O121 O125 O131", "share_percent": 70, "mixed_with": "bend of OH on Si (14%); motion of the slab's own bonds (12%)", "modes": 9, "harmonic_per_cm": {"r²SCAN+rVV10": 888, "rev-vdW-DF2": 858, "PBEsol": 872}, "range_per_cm": [837, 936], "by_field_per_cm": {"normal": 900, "in_plane": 884}, "harmonic_with_D_per_cm": 874, "bond_Å": {"r²SCAN+rVV10": 1.645, "rev-vdW-DF2": 1.66, "PBEsol": 1.657}, "force_constant_eV_per_Å2": 24.6}, {"assignment": "Si–O stretch of OH on Hf and Si", "at": "O123 O129", "modes": 2, "harmonic_per_cm": {"r²SCAN+rVV10": 771, "rev-vdW-DF2": 743, "PBEsol": 758}, "range_per_cm": [760, 784], "by_field_per_cm": {"normal": 781, "in_plane": 764}, "harmonic_with_D_per_cm": 750, "bond_Å": {"r²SCAN+rVV10": 1.698, "rev-vdW-DF2": 1.712, "PBEsol": 1.705}, "force_constant_eV_per_Å2": 17.0}, {"assignment": "torsion of OH on Si", "at": "O121", "share_percent": 59, "mixed_with": "bend of OH on Hf and Si (32%)", "modes": 1, "harmonic_per_cm": {"r²SCAN+rVV10": 643, "rev-vdW-DF2": 645, "PBEsol": 695}, "normal_intensity_km_per_mol": {"r²SCAN+rVV10": 0.0, "rev-vdW-DF2": 0.1, "PBEsol": 0.4}}], "strongest_left_out_for_their_coupling": ["torsion of OH on Si", "bend of OH on Hf and Si", "Hf–Cl stretch of Cl on Hf", "Hf–O stretch of OH on Hf and Si", "skeletal bend at Hf on three Cl and three O"]}, "difference_spectrum": {"about": "r²SCAN+rVV10's harmonic spectrum of the moving groups alone, after the step less before, for a field along the normal, with Gaussian lines 20 cm⁻¹ wide at half height. These are its largest peaks above 1150 cm⁻¹ that come from the bands given, each as the km/mol of one line of the same height. A band that only shifts makes a loss beside a gain, though one of the two can be too low or too weak to be listed. Gases aren't included. Nor are any groups that were held, whose intensities can change by as much or more, as an adsorbate screens or turns them.", "peaks": [{"per_cm": 3699, "mostly": "O–H stretch of hydrogen-bonded OH on Si"}, {"per_cm": 3673, "mostly": "O–H stretch of weakly hydrogen-bonded OH on Si"}, {"per_cm": 3637, "mostly": "O–H stretch of hydrogen-bonded OH on Si"}, {"per_cm": 3584, "mostly": "O–H stretch of weakly hydrogen-bonded OH on Hf and Si"}, {"per_cm": 3524, "mostly": "O–H stretch of hydrogen-bonded OH on Si"}, {"per_cm": 3423, "mostly": "O–H stretch of hydrogen-bonded OH on Si"}], "held_groups": "By PBEsol's forces in fields of ±0.1 V/Å, and with each bond as a local mode, the held bonds' stretches' summed normal intensity goes from 7 to 4 km/mol for 1 O–H."}, "run_times": ["r²SCAN+rVV10 relaxation in VASP, after a rough warm-up in PBEsol, 2 runs (132 to 135 atoms): 321 to 726 s each on 32 vCPUs (AMD EPYC).", "r²SCAN+rVV10 force constants and dipole derivatives by finite differences in VASP, after a rough warm-up in PBEsol, 19 runs (132 to 135 atoms): 924 to 6,240 s each on 32 vCPUs (AMD EPYC, Intel Xeon).", "r²SCAN+rVV10 forces in two fields along the normal in VASP, after a rough warm-up in PBEsol, 2 runs (132 to 135 atoms): 478 to 537 s each on 32 vCPUs (AMD EPYC, Intel Xeon).", "rev-vdW-DF2 relaxation in VASP, after a rough warm-up in PBEsol, 2 runs (132 to 135 atoms): 533 to 776 s each on 16 vCPUs (AMD EPYC, Intel Xeon).", "rev-vdW-DF2 force constants and dipole derivatives by finite differences in VASP, after a rough warm-up in PBEsol, 19 runs (132 to 135 atoms): 857 to 7,301 s each on 16 vCPUs (AMD EPYC, Intel Xeon).", "rev-vdW-DF2 forces in two fields along the normal in VASP, after a rough warm-up in PBEsol, 2 runs (132 to 135 atoms): 454 to 690 s each on 16 vCPUs (AMD EPYC, Intel Xeon).", "PBEsol relaxation in VASP, after a rough warm-up in PBEsol, 2 runs (132 to 135 atoms): 603 to 864 s each on 16 vCPUs (AMD EPYC).", "PBEsol force constants and dipole derivatives by finite differences in VASP, after a rough warm-up in PBEsol, 19 runs (132 to 135 atoms): 415 to 3,781 s each on 16 vCPUs (AMD EPYC, Intel Xeon).", "PBEsol Born charges by perturbation theory in VASP, after a rough warm-up in PBEsol, 2 runs (132 to 135 atoms): 1,629 to 5,551 s each on 16 vCPUs (AMD EPYC).", "PBEsol forces in two fields along the normal in VASP, after a rough warm-up in PBEsol, 2 runs (132 to 135 atoms): 269 to 322 s each on 16 vCPUs (AMD EPYC)."]}